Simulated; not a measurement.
{"formula": "B", "space_group": "Pnnm", "property": "thermal expansion", "method": {"name": "the quasi-harmonic approximation to first order (Grüneisen's relation), by finite displacements in r²SCAN", "program": "The DFT code for the forces and stresses, with our own scripts for the phonons and their sums", "known_error": "In our test of r²SCAN on 31 insulators without moments, mostly simple and all bonded in three dimensions, the mean coefficient near 300 K was typically 9% from the measured one, and nine in ten were within 20%, while the seven whose axes were compared, all uniaxial, were typically 1 × 10⁻⁶/K off along an axis and 4 at worst, which a crystal that expands more may exceed."}, "notes": ["The phonons are frozen waves at 4 special wavevectors, in supercells of up to 56 atoms, with the crystal pulled and pushed by up to 0.8%.", "The modes and the stiffness are kept as at 0 K, so above 300 K a real crystal's coefficient usually rises further than these do.", "The full quasi-harmonic approximation, which lets the crystal soften as it swells and here, as a simplification, takes each frequency as a straight line in the strain, tends to overshoot in insulators.", "The listed modes are at the volume of 0 K, and their Grüneisen parameters are for pressure from all sides. A single mode's is less sure than a group's, above all at a low frequency.", "Left out are defects, melting and other changes of phase, and any anharmonicity beyond the modes' shift with strain.", "A mean coefficient is over the directions, and at one temperature unless a range is named. The bulk moduli are Reuss's bound. Those at 0 and 300 K are the static lattice's at those temperatures' volumes, so they have only the softening that comes from swelling. The modes are grouped by frequency, and their Grüneisen parameters are weighted by heat capacity. Those, the thermal pressures and any compliances are at the volume of 0 K with zero-point motion, and the mean coefficient is the thermal pressure over three times the modulus there.", "Wavevectors q are in the reciprocal axes of the conventional cell.", "The remaining notes are on the crystal's structure and ground state.", "A real form can lie above another if it is made at high pressure or temperature. DFT can also misrank two forms, as r²SCAN puts rutile above anatase, and hcp Co above bcc.", "The gap in r²SCAN is typically 20 to 30% too narrow, by our tests."], "caution": "Some of these results are doubtful; see the notes after them.", "values": {"mean_linear_expansion_at_300_K_1e-6_per_K": 4.6, "expansion_by_axis_at_300_K_1e-6_per_K": {"a": 3.0, "b": 3.1, "c": 7.6}, "thermal_pressure_by_axis_at_300_K_MPa_per_K": {"a": 2.3, "b": 2.5, "c": 3.8}, "compliances_at_0_K_per_TPa": {"S11": 1.64, "S22": 1.89, "S33": 2.27, "S12": -0.2, "S13": -0.09, "S23": -0.3}, "mean_linear_expansion_by_temperature_1e-6_per_K": {"100 K": null, "200 K": 2.6, "300 K": 4.6, "400 K": 6.0, "500 K": 7.0, "700 K": 8.0, "1000 K": 8.7, "1300 K": 9.0}, "mean_linear_expansion_from_300_to_1000_K_1e-6_per_K": 7.5, "fully_quasi_harmonic_expansion_at_300_K_1e-6_per_K": 4.6, "mean_gruneisen_parameter_at_300_K": 1.11, "mean_frequency_by_third_of_the_modes_cm-1": {"lowest": 433, "middle": 701, "highest": 926}, "gruneisen_parameter_by_third_of_the_modes": {"lowest": 1.2, "middle": 1.0, "highest": 1.0}, "part_of_mean_expansion_by_third_of_the_modes_1e-6_per_K": {"lowest": 2.6, "middle": 1.2, "highest": 0.8}, "thermal_pressure_at_300_K_MPa_per_K": 3.0, "zero_point_swelling_percent_of_volume": 1.33, "volume_at_300_K_Å3_per_atom": 7.08, "density_at_300_K_g_per_cm3": 2.53, "static_bulk_modulus_GPa": 225, "bulk_modulus_at_0_K_GPa": 216, "bulk_modulus_at_300_K_GPa": 215, "heat_capacity_at_constant_pressure_at_300_K_J_per_K_mol_atoms": 11.5, "specific_heat_at_300_K_J_per_g_K": 1.06, "calculated_wavevectors": [{"at": "q = (0, 0, 1/2)", "percent_of_zone": 25.0, "modes_as_cm-1_and_gruneisen_parameter": [[194, 2.79], [194, 2.79], [210, 0.91], [210, 0.91], [273, 2.68], [273, 2.68], [324, 2.14], [324, 2.14], [357, 2.05], [357, 2.05], [426, 0.39], [426, 0.39], [440, 0.28], [440, 0.28], [465, 1.08], [465, 1.08], [480, 0.42], [480, 0.42], [520, 0.82], [520, 0.82], [534, 0.9], [534, 0.9], [572, 0.76], [572, 0.76], [587, 0.89], [587, 0.89], [592, 0.86], [592, 0.86], [599, 0.96], [599, 0.96], [608, 0.77], [608, 0.77], [625, 0.93], [625, 0.93], [626, 0.82], [626, 0.82], [666, 1.08], [666, 1.08], [683, 1.03], [683, 1.03], [705, 0.83], [705, 0.83], [720, 1.03], [720, 1.03], [746, 0.83], [746, 0.83], [757, 0.91], [757, 0.91], [766, 1.14], [766, 1.14], [768, 1.11], [768, 1.11], [769, 1.45], [769, 1.45], [786, 0.84], [786, 0.84], [791, 0.92], [791, 0.92], [817, 1.12], [817, 1.12], [834, 0.99], [834, 0.99], [866, 0.82], [866, 0.82], [866, 1.1], [866, 1.1], [868, 0.97], [868, 0.97], [876, 0.88], [876, 0.88], [906, 1.2], [906, 1.2], [914, 1.36], [914, 1.36], [924, 1.21], [924, 1.21], [933, 1.21], [933, 1.21], [1086, 0.8], [1086, 0.8], [1118, 0.7], [1118, 0.7], [1163, 1.01], [1163, 1.01]]}, {"at": "q = (0, 1/2, 1/2)", "percent_of_zone": 25.0, "modes_as_cm-1_and_gruneisen_parameter": [[256, 2.99], [256, 2.99], [265, 1.58], [265, 1.58], [290, 1.39], [290, 1.39], [338, 1.93], [338, 1.93], [347, 0.59], [347, 0.59], [412, 0.75], [412, 0.75], [444, 0.94], [444, 0.94], [466, 0.97], [466, 0.97], [507, 0.92], [507, 0.92], [508, 0.85], [508, 0.85], [522, 0.29], [522, 0.29], [573, 0.97], [573, 0.97], [575, 1.0], [575, 1.0], [584, 0.96], [584, 0.96], [596, 0.84], [596, 0.84], [610, 0.85], [610, 0.85], [631, 0.96], [631, 0.96], [636, 0.72], [636, 0.72], [670, 1.07], [670, 1.07], [698, 1.0], [698, 1.0], [699, 0.83], [699, 0.83], [706, 0.88], [706, 0.88], [742, 1.16], [742, 1.16], [748, 0.99], [748, 0.99], [755, 0.78], [755, 0.78], [763, 1.17], [763, 1.17], [775, 1.12], [775, 1.12], [782, 1.08], [782, 1.08], [809, 0.94], [809, 0.94], [830, 1.25], [830, 1.25], [832, 0.92], [832, 0.92], [844, 1.09], [844, 1.09], [854, 0.86], [854, 0.86], [875, 0.85], [875, 0.85], [879, 1.01], [879, 1.01], [906, 1.17], [906, 1.17], [909, 1.28], [909, 1.28], [927, 1.25], [927, 1.25], [933, 1.19], [933, 1.19], [1080, 0.81], [1080, 0.81], [1117, 0.71], [1117, 0.71], [1161, 1.01], [1161, 1.01]]}, {"at": "q = (1/2, 0, 1/2)", "percent_of_zone": 25.0, "modes_as_cm-1_and_gruneisen_parameter": [[250, 3.45], [250, 3.45], [281, 2.2], [281, 2.2], [307, 0.92], [307, 0.92], [337, 0.35], [337, 0.35], [388, 0.95], [388, 0.95], [395, 1.45], [395, 1.45], [419, 0.92], [419, 0.92], [438, 0.31], [438, 0.31], [462, 1.0], [462, 1.0], [487, 0.68], [487, 0.68], [551, 0.86], [551, 0.86], [571, 0.85], [571, 0.85], [578, 0.83], [578, 0.83], [602, 0.94], [602, 0.94], [603, 1.03], [603, 1.03], [625, 1.02], [625, 1.02], [631, 0.9], [631, 0.9], [639, 0.87], [639, 0.87], [666, 0.62], [666, 0.62], [674, 1.04], [674, 1.04], [687, 1.01], [687, 1.01], [712, 0.86], [712, 0.86], [744, 0.94], [744, 0.94], [749, 0.92], [749, 0.92], [769, 1.19], [769, 1.19], [773, 1.02], [773, 1.02], [775, 1.17], [775, 1.17], [793, 1.11], [793, 1.11], [794, 1.04], [794, 1.04], [802, 1.2], [802, 1.2], [833, 1.02], [833, 1.02], [851, 0.91], [851, 0.91], [864, 0.84], [864, 0.84], [873, 0.93], [873, 0.93], [877, 0.94], [877, 0.94], [901, 1.44], [901, 1.44], [919, 1.12], [919, 1.12], [926, 1.17], [926, 1.17], [935, 1.24], [935, 1.24], [1088, 0.83], [1088, 0.83], [1121, 0.71], [1121, 0.71], [1169, 0.99], [1169, 0.99]]}, {"at": "q = (1/2, 1/2, 1/2)", "percent_of_zone": 25.0, "modes_as_cm-1_and_gruneisen_parameter": [[264, 1.67], [264, 1.67], [286, 4.04], [286, 4.04], [334, 0.74], [334, 0.74], [374, 0.49], [374, 0.49], [375, 0.37], [375, 0.37], [387, 0.63], [387, 0.63], [389, 0.41], [389, 0.41], [424, 1.45], [424, 1.45], [474, 1.28], [474, 1.28], [514, 0.89], [514, 0.89], [560, 0.77], [560, 0.77], [564, 0.76], [564, 0.76], [592, 0.98], [592, 0.98], [607, 0.84], [607, 0.84], [614, 0.98], [614, 0.98], [623, 0.64], [623, 0.64], [639, 0.87], [639, 0.87], [661, 0.85], [661, 0.85], [664, 1.11], [664, 1.11], [669, 1.03], [669, 1.03], [696, 1.0], [696, 1.0], [705, 0.85], [705, 0.85], [707, 1.04], [707, 1.04], [729, 1.0], [729, 1.0], [745, 0.79], [745, 0.79], [770, 1.16], [770, 1.16], [782, 1.02], [782, 1.02], [782, 1.46], [782, 1.46], [790, 0.99], [790, 0.99], [818, 0.98], [818, 0.98], [846, 0.91], [846, 0.91], [849, 0.88], [849, 0.88], [852, 0.87], [852, 0.87], [870, 1.04], [870, 1.04], [897, 0.99], [897, 0.99], [902, 1.39], [902, 1.39], [905, 1.24], [905, 1.24], [926, 1.12], [926, 1.12], [934, 1.22], [934, 1.22], [1096, 0.82], [1096, 0.82], [1111, 0.7], [1111, 0.7], [1169, 0.99], [1169, 0.99]]}]}, "measured": ["The measured bulk modulus is 227 GPa, at 293 K, by x-ray diffraction under pressure, on single crystals (Zarechnaya et al., Physical Review B, 2010).", "Measured on B (β, rhombohedral, R-3m): Grüneisen parameter 1 (high-temperature value, thermal expansion).", "Measured: bulk modulus 227 GPa (gamma-B, orthorhombic, single crystal, single-crystal XRD under pressure).", "Measured: bulk modulus 227 GPa (γ (orthorhombic)).", "Measured: density 2.544 g/cm³ (γ-B28).", "Measured: density 2.52 g/cm³ (γ (orthorhombic)).", "Measured on B (amorphous): heat capacity 11.3 J/(mol K) (298 K).", "Measured on B (β, R-3m): heat capacity 11 J/(mol K) (298 K).", "Measured on B (β-rhombohedral, R-3m): heat capacity 11.09 J/(K·mol of atoms) (298 K).", "Measured on B (phase not stated): linear thermal expansion coefficient 5 10⁻⁶/K (273 to 373 K).", "Measured on B (R-3m): linear thermal expansion coefficient 6.4 10⁻⁶/K (in the basal plane, 298 to 1280 K, synchrotron X-ray powder diffraction).", "Measured on B (R-3m): linear thermal expansion coefficient 5.4 10⁻⁶/K (along c, 298 to 1280 K, synchrotron X-ray powder diffraction).", "Measured on B (phase not stated): linear thermal expansion coefficient 5 10⁻⁶/K (296 K, boron fibre, density 2.4 g/cm3).", "Measured on B (β, R-3m): linear thermal expansion coefficient 5 10⁻⁶/K (273 to 373 K).", "Measured on B (R-3m): volume 7.87 Å³/atom (diffraction).", "Measured on B (R-3m): volume 7.84 Å³/atom (297 K, diffraction)."], "structure": {"cell": {"a": 5.032, "b": 5.6, "c": 6.935}, "sites": [["B", "4g", 0.1479, 0.2292, 0], ["B", "4g", 0.3302, 0.9807, 0], ["B", "4g", 0.3357, 0.4924, 0], ["B", "8h", 0.1531, 0.4072, 0.2081], ["B", "8h", 0.1606, 0.7192, 0.1253]], "relaxed_in": "r²SCAN", "starting_structure": "a calculated one from the Materials Project"}, "ground_state": {"method": "r²SCAN", "program": "dft", "energy_above_hull_meV_per_atom": 29, "magnetic_order": "none"}, "notes_on_the_results": {"notes": ["As a check, a set that samples the zone more coarsely (one special wavevector, in a supercell of 56 atoms) gives a mean coefficient of 4.9 × 10⁻⁶/K and a mean Grüneisen parameter of 1.19, both at 300 K. Along an axis the two sets' coefficients differ by up to 1.5 × 10⁻⁶/K. Both sets were chosen by the learned potentials PET-OMAD and PET-MAD, which give 5.5 and 4.5 × 10⁻⁶/K for the mean coefficient at 300 K, on structures that the potentials relaxed and DFT didn't.", "At 100 K these wavevectors give a mean coefficient of 0.6 × 10⁻⁶/K, which may be far off and isn't counted as a result, since they stand poorly for the lowest modes.", "In the coarser set of wavevectors, the Grüneisen parameters of the groups of modes differ by up to 0.15, and their mean frequencies by up to 1%.", "No mode at these wavevectors has a negative Grüneisen parameter.", "In DFT the crystal has no imaginary mode at the wavevectors that were calculated for these numbers, near the volume that zero-point motion gives it. It is stable throughout the zone in the learned potentials PET-OMAD, PET-MAD and PET-OMat, on structures that the potentials relaxed and DFT didn't.", "A separate calculation of its harmonic spectrum, by frozen waves, found no imaginary mode at its own wavevectors.", "The remaining notes are on the crystal's structure and ground state.", "Another structure of this formula, a measured one (COD 9017847) in space group R-3m, lies 29 meV per atom below the crystal."]}, "run_times": {"this_property": ["The learned potential PET-OMAD, relaxation, and quasi-harmonic phonons in supercells (28-atom unit cell): 11 min on 4 vCPUs (AMD EPYC).", "The learned potential PET-MAD, relaxation, and quasi-harmonic phonons in supercells (28-atom unit cell): 14 min on 4 vCPUs (AMD EPYC).", "The learned potential PET-OMat, relaxation, and quasi-harmonic phonons in supercells (28-atom unit cell): 11 min on 4 vCPUs (AMD EPYC).", "r²SCAN single point, 40 runs (28 atoms, 120 k-points): 9 to 15 s each on 4 vCPUs (AMD EPYC), summing to 7.2 min.", "r²SCAN single point, 342 runs (56 atoms): from 8 s (54 k-points) to 21 s (4×4×4 k-mesh) on 16 vCPUs (AMD EPYC), summing to 82 min.", "Together these used 25 vCPU-hours."]}}